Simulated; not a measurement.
{"subject": "A step of wet etching: the Sn–O bond of Sn(OH)₃–OSn(OH)₃, attacked in water by H₂SO₄, with 3 further water molecules", "context": "The cluster is a free molecule that stands for one site of SnO₂, with no lattice to hold it. A metal starts with at most four neighbours here, fewer than it has in many solids, and so may react far more easily than its film. Its levels include its uptake of water, which is taken to be fast, so they aren't like for like with a nonmetal's. It can take up only the case's own few waters, which it shares with any second metal, so it may still have too few. The etchant is met in hot sulfuric acid. Clusters and etchants are crossed systematically, so this needn't be a workable etch, and one step's rate isn't a film's etch rate.", "cluster_smiles": "[OH][Sn]([OH])([OH])[O:2][Sn:1]([OH])([OH])[OH]", "etchant_smiles": "[OH:3]S(O)(=O)=O", "numbered_atoms": "1 is the centre, 2 leaves it, and 3 or an atom like it attacks. Protons on N, O, S and halogens are free to move, so the names are of the starting forms.", "total_charge": 0, "method": {"search": "A learned potential (OrbMol-v2), with a correction for the solvent that we fitted to DFT, searched at random for the complexes, intermediates and saddles, with protons passing directly or by way of the other molecules. It kept only paths on which the named etchant breaks the named bond, though a water may bind the centre too, and which leave the cluster's other bonds whole. So an attack by another of the molecules, on another bond or on a capping group may be faster. It also left out structures with a further bridge to a metal, which can be much lower. Most of that search ran on a quicker network that we taught to copy the potential, which then refined the lowest. A second search tried more of the waters on each metal, and other ways of sharing them and their protons, at the minima and saddles of the likelier paths, and a third did so again at those that then seemed to decide the barrier. DFT converged those that seemed clearly lower, and ωB97M-V chose among them. B3LYP-D4 binds each of a metal's ligands about 10 kJ/mol more weakly than ωB97M-V. That, and its liking for H₃O⁺, were then allowed for in choosing those forms, the paths and the side wells. All structures are closed shells, so no path by way of radicals, or of the solid's own electrons and holes, was searched.", "structures_and_vibrations": "B3LYP-D4 in PySCF, in a C-PCM continuum of water with SMD's radii (but at least 2 Å for metals), then converged the lowest candidates, followed each saddle downhill to both its ends by relaxations in short steps, and gave the vibrations, by differences of its forces. Its basis is def2-SVP on H to F, and def2-TZVP on heavier atoms without the main groups' f functions, with diffuse functions on N, chalcogens and halogens. Every structure, vibration and energy here is from DFT or beyond. ", "energies": "Final energies are single points by PySCF, in the def2-TZVPD basis with density fitting, in SMD's continuum of water at 25 °C, with SMD18's radii for Br and I and at least 2 Å for each metal. Elements past Kr have def2's scalar-relativistic core potentials, and there is no other relativity, no spin–orbit coupling and no counterpoise correction. The second continuum is C-PCM, with 1.2 times the van der Waals radii (1.32 Å for H, and at least 2.4 Å for metals) and no surface tensions. The values in a vacuum are on the same structures. There most ions with two or more negative charges don't bind their last electrons, which only the basis holds in. CCSD(T) is a composite estimate of its basis limit in a vacuum, with ωB97M-V's solvation energy added: Hartree–Fock in quadruple zeta, MP2's correlation extrapolated from triple and quadruple zeta (both by PySCF), and Psi4's DLPNO-CCSD(T) less its local MP2 in triple zeta, with its normal cut-offs, but for a tight one on pairs and looser ones on triples. The bases are jun-cc-pV(n+d)Z for H, B to F and Al to Cl, cc-pwCVnZ for the d block, and aug-cc-pwCVnZ less its highest diffuse shell for the heavier p block, with core potentials from Cu on. The d block's outer cores and the heavier p block's d shells are correlated, and other cores are frozen. On 14 small reactions of ours, the local approximation was 0.014 eV (0.6% of their mean size) from canonical CCSD(T) on average, and at most 0.04 eV (3%), and bound every complex a little too weakly.", "charges_and_bond_orders": "Charges, Wiberg's bond orders (both in intrinsic atomic orbitals) and frontier levels are ωB97M-V's in SMD. Atoms are numbered by their lines in that point's own structure, and angles are in degrees.", "free_energies": "A free energy adds to each method's energy the zero-point and thermal terms of a rigid rotor and harmonic oscillator, with Grimme's free-rotor entropy for soft modes, at 1 mol/L. Each state is the lowest arrangement that was found for it, with no symmetry number or entropy of conformers, so values are for one bond. Changes of conformer and of hydrogen bonds, the moves of protons away from an intermediate's centre or within the reactants' and products' complexes, and a metal's uptake of water are all taken to be fast.", "barriers_and_rates": "The barrier is the largest rise in free energy along the path, from the separate reactants, their complex, or any intermediate that is reached before that rise's top. B3LYP-D4, with estimated thermal terms, judges which minima off the path are so reached. But where such a minimum seemed deep enough to raise the barrier, and its way in lay within about 30 kJ/mol of that top, ωB97M-V at 25 °C settles it for all methods. Every method's barrier is along the path that is lowest by ωB97M-V, which needn't be its own lowest. Rates are Eyring's, with no tunnelling or recrossing. The continuum is that of pure water at 25 °C at every temperature, which is a rough stand-in for a hot or concentrated bath, and its own entropy is counted in the energy. Bringing molecules together costs a gas's entropy here, so a barrier from the separate reactants probably grows too fast with temperature, by roughly 15 kJ/mol in 100 K, and these rates give no reliable activation energy."}, "known_errors": "These calculations missed their check against measurements, in every method. On 31 measured rates of molecules in water, ωB97M-V's barriers are 13 kJ/mol (17%) off on average, which is over a hundredfold in rate. It orders 49 of 53 clearly different pairs of molecules' rates rightly, but its differences are about as far off as the measured ones are large. Against 19 etch rates of Si, Ge and their compounds, each taken as one site's barrier, it's 27 kJ/mol (30%) off, and orders only 16 of 21 clear pairs rightly, so it doesn't predict selectivities. Its 22 activation energies are 30 kJ/mol (51%) too low on average. No molecule tested an oxidation, fluoride's attack on Si, or any bond of Si or Ge but Si–O, and nothing tested HfO₂, ZrO₂, a low-k film or any III–V compound but AlN. For metals, ωB97M-V's barriers are 15 kJ/mol (29%) too low on average for eight exchanges on dissolved Al and Ga. Against nine etch rates of metals' oxides they are 44 (54%) too low, and order only 8 of 14 clear pairs rightly. In our own tests, three new searches in place of the one, with an earlier and less thorough way of following them up, moved 102 barriers by 4 kJ/mol (6%) on average, 13 of them by over 10, and by at most 26. Converging and vibrating the structures again in a triple-zeta basis on every atom moved 21 smaller cases' barriers by 1.2 kJ/mol (1.4%) on average, and by at most 4. The forces leave out the grid's response. Adding it, on a finer grid, moved 34 structures' free energies by 0.3 kJ/mol on average (0.4% of a typical barrier), and by at most 3.", "separate_reactants": {"about": "The zero of every level is the cluster alone at 1 mol/L, and the etchant together with its waters at 1 mol/L, each in the continuum. That leaves out the coming together of HSO₄⁻ and H₃O⁺ from a dilute bath, whose free energy is +21 kJ/mol by ωB97M-V at 1 mol/L, from three waters round each. Its metal has taken up no more water there, so the other levels include any that it then binds.", "cluster": {"centre": "Sn6", "centre's_charge": 2.04, "centre's_neighbours": [{"atoms": "Sn6–O5", "group": "O(Sn), which leaves", "length_ang": 1.967, "bond_order": 0.71, "charge": -1.03, "hydrogen_bonds_accepted": 0}, {"atoms": "Sn6–O7", "group": "OH", "length_ang": 1.975, "bond_order": 0.72, "charge": -0.91, "hydrogen_bonds_accepted": 0, "angle_from_the_leaving_atom": 105}, {"atoms": "Sn6–O8", "group": "OH", "length_ang": 1.995, "bond_order": 0.66, "charge": -0.9, "hydrogen_bonds_accepted": 1, "angle_from_the_leaving_atom": 103}, {"atoms": "Sn6–O9", "group": "OH", "length_ang": 1.979, "bond_order": 0.71, "charge": -0.91, "hydrogen_bonds_accepted": 0, "angle_from_the_leaving_atom": 114}], "highest_filled_eV": -11.376, "lowest_empty_eV": -0.592}, "etchant_with_its_waters": {"molecules": "HSO₄⁻ + H₃O⁺ + 2 H₂O", "highest_filled_eV": -10.471, "imaginary_modes_counted_as_real_per_cm": ["7i"]}}, "mechanism": "binding first: the metal takes a new group, beside its waters or in place of one, and the bond breaks afterwards", "lowest_path_found": [{"point": "the reactants' complex", "molecules": "Sn₂H₁₃O₁₀⁺ + HSO₄⁻", "free_energy_at_25_C_kJ_per_mol": {"ωB97M-V": -102.5, "PBE0-D3(BJ)": -88.7, "r²SCAN-D4": -109.5, "LC-ωPBE-D3(BJ)": -100.3, "ωB97M-V in C-PCM": -117.0}, "energy_without_thermal_terms_by_ωB97M-V_kJ_per_mol": -186.4, "centre": "Sn6", "centre's_charge": 2.0, "centre's_neighbours": [{"atoms": "Sn6–O5", "group": "OH(Sn), which leaves", "length_ang": 2.153, "bond_order": 0.39, "charge": -0.86, "hydrogen_bonds_accepted": 0}, {"atoms": "Sn6–O7", "group": "OH", "length_ang": 2.027, "bond_order": 0.62, "charge": -0.95, "hydrogen_bonds_accepted": 0, "angle_from_the_leaving_atom": 174}, {"atoms": "Sn6–O8", "group": "OH", "length_ang": 2.025, "bond_order": 0.57, "charge": -0.87, "hydrogen_bonds_accepted": 1, "angle_from_the_leaving_atom": 84}, {"atoms": "Sn6–O9", "group": "OH", "length_ang": 2.021, "bond_order": 0.58, "charge": -0.87, "hydrogen_bonds_accepted": 1, "angle_from_the_leaving_atom": 83}, {"atoms": "Sn6–O16", "group": "OH", "length_ang": 1.992, "bond_order": 0.68, "charge": -0.92, "hydrogen_bonds_accepted": 0, "angle_from_the_leaving_atom": 85}]}, {"point": "saddle 1", "what": "Between the two ends of its descents, Sn6–O14 forms.", "unstable_mode_per_cm": "59i", "that_mode_mostly_changes": ["Sn6–O14"], "free_energy_at_25_C_kJ_per_mol": {"ωB97M-V": -89.7, "PBE0-D3(BJ)": -76.3, "r²SCAN-D4": -96.2, "LC-ωPBE-D3(BJ)": -89.3, "ωB97M-V in C-PCM": -93.2}, "energy_without_thermal_terms_by_ωB97M-V_kJ_per_mol": -176.9, "centre": "Sn6", "centre's_charge": 2.0, "centre's_neighbours": [{"atoms": "Sn6–O5", "group": "OH(Sn), which leaves", "length_ang": 2.082, "bond_order": 0.47, "charge": -0.83, "hydrogen_bonds_accepted": 0}, {"atoms": "Sn6–O7", "group": "OH", "length_ang": 1.984, "bond_order": 0.7, "charge": -0.92, "hydrogen_bonds_accepted": 0, "angle_from_the_leaving_atom": 136}, {"atoms": "Sn6–O8", "group": "OH", "length_ang": 1.983, "bond_order": 0.7, "charge": -0.92, "hydrogen_bonds_accepted": 0, "angle_from_the_leaving_atom": 107}, {"atoms": "Sn6–O9", "group": "OH", "length_ang": 2.045, "bond_order": 0.55, "charge": -0.86, "hydrogen_bonds_accepted": 1, "angle_from_the_leaving_atom": 87}, {"atoms": "Sn6–O14", "group": "O(S)", "length_ang": 2.997, "bond_order": 0.07, "charge": -0.98, "hydrogen_bonds_accepted": 2, "angle_from_the_leaving_atom": 72}, {"atoms": "Sn6–O16", "group": "OH₂", "length_ang": 2.181, "bond_order": 0.36, "charge": -0.72, "hydrogen_bonds_accepted": 0, "angle_from_the_leaving_atom": 85}]}, {"point": "intermediate 1", "what": "an intermediate with the bond whole, and a new group other than water on the metal", "molecules": "Sn₂H₁₄SO₁₄", "free_energy_at_25_C_kJ_per_mol": {"ωB97M-V": -142.0, "PBE0-D3(BJ)": -119.4, "r²SCAN-D4": -146.4, "LC-ωPBE-D3(BJ)": -137.9, "ωB97M-V in C-PCM": -158.3}, "energy_without_thermal_terms_by_ωB97M-V_kJ_per_mol": -231.3, "centre": "Sn6", "centre's_charge": 1.96, "centre's_neighbours": [{"atoms": "Sn6–O5", "group": "OH(Sn), which leaves", "length_ang": 2.126, "bond_order": 0.4, "charge": -0.85, "hydrogen_bonds_accepted": 0}, {"atoms": "Sn6–O7", "group": "OH", "length_ang": 2.037, "bond_order": 0.55, "charge": -0.88, "hydrogen_bonds_accepted": 1, "angle_from_the_leaving_atom": 82}, {"atoms": "Sn6–O8", "group": "OH", "length_ang": 2.005, "bond_order": 0.65, "charge": -0.94, "hydrogen_bonds_accepted": 0, "angle_from_the_leaving_atom": 168}, {"atoms": "Sn6–O9", "group": "OH", "length_ang": 2.053, "bond_order": 0.53, "charge": -0.86, "hydrogen_bonds_accepted": 1, "angle_from_the_leaving_atom": 92}, {"atoms": "Sn6–O12", "group": "O(S)", "length_ang": 2.127, "bond_order": 0.43, "charge": -0.97, "hydrogen_bonds_accepted": 0, "angle_from_the_leaving_atom": 87}, {"atoms": "Sn6–O16", "group": "OH₂", "length_ang": 2.25, "bond_order": 0.3, "charge": -0.7, "hydrogen_bonds_accepted": 0, "angle_from_the_leaving_atom": 79}]}, {"point": "saddle 2", "what": "Between the two ends of its descents, H24 moves from O10 to O5.", "unstable_mode_per_cm": "711i", "that_mode_mostly_changes": ["O10–H24", "O5–H24"], "free_energy_at_25_C_kJ_per_mol": {"ωB97M-V": -97.3, "PBE0-D3(BJ)": -81.4, "r²SCAN-D4": -109.8, "LC-ωPBE-D3(BJ)": -94.4, "ωB97M-V in C-PCM": -105.1}, "energy_without_thermal_terms_by_ωB97M-V_kJ_per_mol": -171.3, "note": "By ωB97M-V, with the thermal terms, it lies under a neighbouring minimum, and so is no barrier from that side.", "centre": "Sn6", "centre's_charge": 1.96, "centre's_neighbours": [{"atoms": "Sn6–O5", "group": "OH₂(Sn), which leaves", "length_ang": 2.417, "bond_order": 0.21, "charge": -0.74, "hydrogen_bonds_accepted": 0}, {"atoms": "Sn6–O7", "group": "OH", "length_ang": 2.034, "bond_order": 0.57, "charge": -0.86, "hydrogen_bonds_accepted": 1, "angle_from_the_leaving_atom": 83}, {"atoms": "Sn6–O8", "group": "OH", "length_ang": 2.001, "bond_order": 0.65, "charge": -0.94, "hydrogen_bonds_accepted": 0, "angle_from_the_leaving_atom": 178}, {"atoms": "Sn6–O9", "group": "OH₂", "length_ang": 2.15, "bond_order": 0.38, "charge": -0.73, "hydrogen_bonds_accepted": 0, "angle_from_the_leaving_atom": 85}, {"atoms": "Sn6–O12", "group": "O(S)", "length_ang": 2.148, "bond_order": 0.41, "charge": -0.97, "hydrogen_bonds_accepted": 0, "angle_from_the_leaving_atom": 81}, {"atoms": "Sn6–O16", "group": "OH", "length_ang": 1.998, "bond_order": 0.65, "charge": -0.93, "hydrogen_bonds_accepted": 0, "angle_from_the_leaving_atom": 80}], "other_changing_bonds": [{"atoms": "O5–H24", "length_ang": 1.198, "bond_order": 0.42}, {"atoms": "O10–H24", "length_ang": 1.219, "bond_order": 0.41}]}, {"point": "intermediate 2", "what": "an intermediate with the bond whole, and a new group other than water on the metal", "molecules": "Sn₂H₁₄SO₁₄", "free_energy_at_25_C_kJ_per_mol": {"ωB97M-V": -91.0, "PBE0-D3(BJ)": -73.3, "r²SCAN-D4": -98.1, "LC-ωPBE-D3(BJ)": -86.7, "ωB97M-V in C-PCM": -93.1}, "energy_without_thermal_terms_by_ωB97M-V_kJ_per_mol": -175.0, "centre": "Sn6", "centre's_charge": 1.96, "centre's_neighbours": [{"atoms": "Sn6–O5", "group": "OH₂(Sn), which leaves", "length_ang": 2.579, "bond_order": 0.14, "charge": -0.69, "hydrogen_bonds_accepted": 0}, {"atoms": "Sn6–O7", "group": "OH", "length_ang": 2.028, "bond_order": 0.58, "charge": -0.86, "hydrogen_bonds_accepted": 1, "angle_from_the_leaving_atom": 80}, {"atoms": "Sn6–O8", "group": "OH", "length_ang": 1.995, "bond_order": 0.66, "charge": -0.94, "hydrogen_bonds_accepted": 0, "angle_from_the_leaving_atom": 178}, {"atoms": "Sn6–O9", "group": "OH₂", "length_ang": 2.159, "bond_order": 0.37, "charge": -0.73, "hydrogen_bonds_accepted": 0, "angle_from_the_leaving_atom": 83}, {"atoms": "Sn6–O12", "group": "O(S)", "length_ang": 2.117, "bond_order": 0.44, "charge": -0.97, "hydrogen_bonds_accepted": 0, "angle_from_the_leaving_atom": 80}, {"atoms": "Sn6–O16", "group": "OH", "length_ang": 1.993, "bond_order": 0.66, "charge": -0.93, "hydrogen_bonds_accepted": 0, "angle_from_the_leaving_atom": 78}]}, {"point": "saddle 3", "what": "Between the two ends of its descents, Sn6–O5 breaks.", "unstable_mode_per_cm": "94i", "that_mode_mostly_changes": ["O5–Sn6"], "free_energy_at_25_C_kJ_per_mol": {"ωB97M-V": -88.1, "PBE0-D3(BJ)": -71.2, "r²SCAN-D4": -93.2, "LC-ωPBE-D3(BJ)": -84.4, "ωB97M-V in C-PCM": -94.7}, "energy_without_thermal_terms_by_ωB97M-V_kJ_per_mol": -169.1, "centre": "Sn6", "centre's_charge": 1.98, "centre's_neighbours": [{"atoms": "Sn6–O5", "group": "OH₂(Sn), which leaves", "length_ang": 2.911, "bond_order": 0.06, "charge": -0.71, "hydrogen_bonds_accepted": 0}, {"atoms": "Sn6–O7", "group": "OH", "length_ang": 2.011, "bond_order": 0.62, "charge": -0.86, "hydrogen_bonds_accepted": 1, "angle_from_the_leaving_atom": 79}, {"atoms": "Sn6–O8", "group": "OH", "length_ang": 1.979, "bond_order": 0.7, "charge": -0.92, "hydrogen_bonds_accepted": 0, "angle_from_the_leaving_atom": 171}, {"atoms": "Sn6–O9", "group": "OH₂", "length_ang": 2.163, "bond_order": 0.37, "charge": -0.73, "hydrogen_bonds_accepted": 0, "angle_from_the_leaving_atom": 83}, {"atoms": "Sn6–O12", "group": "O(S)", "length_ang": 2.113, "bond_order": 0.45, "charge": -0.97, "hydrogen_bonds_accepted": 0, "angle_from_the_leaving_atom": 80}, {"atoms": "Sn6–O16", "group": "OH", "length_ang": 2.003, "bond_order": 0.64, "charge": -0.9, "hydrogen_bonds_accepted": 1, "angle_from_the_leaving_atom": 63}], "other_imaginary_modes_counted_as_real_per_cm": ["25i"]}, {"point": "the products' complex", "molecules": "SnH₈SO₉ + SnH₆O₅", "free_energy_at_25_C_kJ_per_mol": {"ωB97M-V": -103.2, "PBE0-D3(BJ)": -90.7, "r²SCAN-D4": -109.3, "LC-ωPBE-D3(BJ)": -101.9, "ωB97M-V in C-PCM": -112.0}, "energy_without_thermal_terms_by_ωB97M-V_kJ_per_mol": -184.6, "centre": "Sn6", "centre's_charge": 1.99, "centre's_neighbours": [{"atoms": "Sn6–O5", "group": "OH(Sn), which leaves", "length_ang": 4.114, "bond_order": 0, "charge": -0.87, "hydrogen_bonds_accepted": 1}, {"atoms": "Sn6–O7", "group": "OH₂", "length_ang": 2.126, "bond_order": 0.41, "charge": -0.73, "hydrogen_bonds_accepted": 0}, {"atoms": "Sn6–O8", "group": "OH", "length_ang": 1.996, "bond_order": 0.66, "charge": -0.94, "hydrogen_bonds_accepted": 0}, {"atoms": "Sn6–O9", "group": "OH", "length_ang": 2.015, "bond_order": 0.58, "charge": -0.87, "hydrogen_bonds_accepted": 1}, {"atoms": "Sn6–O12", "group": "O(S)", "length_ang": 2.096, "bond_order": 0.47, "charge": -0.97, "hydrogen_bonds_accepted": 0}, {"atoms": "Sn6–O15", "group": "OH₂", "length_ang": 2.215, "bond_order": 0.32, "charge": -0.69, "hydrogen_bonds_accepted": 0}, {"atoms": "Sn6–O16", "group": "OH₂", "length_ang": 2.13, "bond_order": 0.41, "charge": -0.73, "hydrogen_bonds_accepted": 0}]}], "barrier": {"at_25_C_kJ_per_mol": {"ωB97M-V": 53.9, "PBE0-D3(BJ)": 48.2, "r²SCAN-D4": 53.1, "LC-ωPBE-D3(BJ)": 53.5, "ωB97M-V in C-PCM": 65.2}, "range_over_the_methods_kJ_per_mol": 17.0, "that_range_as_percent_of_ωB97M-V's_barrier": 32, "by_ωB97M-V_it_runs": "from intermediate 1 to saddle 3", "its_parts_by_ωB97M-V_kJ_per_mol": {"energy_in_a_vacuum": 113.0, "the_continuum": -50.8, "zero_point_energy": -5.2, "thermal_enthalpy": 1.0, "minus_T_times_entropy": -4.2}, "the_same_rise_by_the_structures'_B3LYP-D4_kJ_per_mol": 49.7}, "rates": [{"celsius": 25, "barrier_by_ωB97M-V_kJ_per_mol": 53.9, "log10_of_the_rate_per_second_with_1_mol_per_L_of_etchant_with_its_parts_together": {"ωB97M-V": 3.4, "PBE0-D3(BJ)": 4.3, "r²SCAN-D4": 3.5, "LC-ωPBE-D3(BJ)": 3.4, "ωB97M-V in C-PCM": 1.4}}, {"celsius": 80, "barrier_by_ωB97M-V_kJ_per_mol": 53.7, "log10_of_the_rate_per_second_with_1_mol_per_L_of_etchant_with_its_parts_together": {"ωB97M-V": 4.9, "PBE0-D3(BJ)": 5.8, "r²SCAN-D4": 5.0, "LC-ωPBE-D3(BJ)": 5.0, "ωB97M-V in C-PCM": 3.3}}, {"celsius": 160, "barrier_by_ωB97M-V_kJ_per_mol": 53.6, "log10_of_the_rate_per_second_with_1_mol_per_L_of_etchant_with_its_parts_together": {"ωB97M-V": 6.5, "PBE0-D3(BJ)": 7.2, "r²SCAN-D4": 6.6, "LC-ωPBE-D3(BJ)": 6.5, "ωB97M-V in C-PCM": 5.2}}], "net_reaction": {"about": "That bond's reaction with the neutral reagent, between separate molecules in the continuum with no explicit water, each at 1 mol/L but for water, which is pure. Against eight measured equilibria, ωB97M-V's net reactions are 28 kJ/mol (109%) too favourable for the four in which HF replaces a borate's OH, and 6 (47%) off on average for the rest.", "smiles": "O=S(=O)(O)O + [OH][Sn]([OH])([OH])[O][Sn]([OH])([OH])[OH] >> O=S(=O)(O)[O][Sn]([OH])([OH])[OH] + [OH][Sn]([OH])([OH])[OH]", "free_energy_at_25_C_kJ_per_mol": {"ωB97M-V": -23.0, "PBE0-D3(BJ)": -23.7, "r²SCAN-D4": -21.8, "LC-ωPBE-D3(BJ)": -23.5, "CCSD(T)": -19.0, "ωB97M-V in C-PCM": -10.1}, "energy_without_thermal_terms_by_ωB97M-V_kJ_per_mol": -12.0}, "other_saddles_or_held_points": {"about": "These are the structures' own B3LYP-D4 energies, with no thermal terms, above the reactants' complex. None is on the paths above.", "list": [{"between": ["intermediate 1", "an intermediate with the bond whole, and a new group other than water on the metal"], "is_a_saddle": true, "energy_kJ_per_mol": 6.8, "changing_bonds_ang": ["O–H 1.42", "O–H 1.45", "O–H 1.07", "O–H 1.07"]}, {"between": ["the products' complex", "intermediate 1"], "is_a_saddle": true, "energy_kJ_per_mol": 27.5, "changing_bonds_ang": ["O–Sn 3.19"]}, {"between": ["the reactants' complex", "an intermediate with the bond whole, and a new group other than water on the metal"], "is_a_saddle": true, "energy_kJ_per_mol": 38.9, "changing_bonds_ang": ["O–H 1.52", "Sn–O 3.44", "O–H 1.04"]}]}, "starts_in_the_search": 8084, "series": ["M(OH)₃–OM(OH)₃, in which what changes is the element M", "Sn(OH)₃ bound to a metal through O, in which what changes is the group that leaves", "Sn(OH)₃–OSn(OH)₃ with each etchant"], "structures_ang": {"the separate cluster": ["O -0.421 2.334 -2.634", "Sn 0.180 0.632 -1.827", "O -1.184 -0.805 -1.900", "O 1.748 0.266 -2.974", "O 0.705 0.895 0.064", "Sn 0.072 -0.106 1.635", "O -0.636 1.274 2.857", "O -1.339 -1.302 0.886", "O 1.493 -1.067 2.622", "H -1.204 2.687 -2.177", "H -1.347 -1.128 -0.982", "H 2.152 -0.593 -2.761", "H -0.697 0.946 3.771", "H -1.331 -2.187 1.290", "H 1.810 -1.846 2.132"], "the reactants' complex": ["O 1.497 1.272 -1.682", "Sn 0.469 -0.459 -1.443", "O 0.861 -1.364 -3.181", "O -1.344 0.465 -2.206", "O -0.093 0.138 0.460", "Sn -0.201 -0.872 2.358", "O -0.131 -1.917 4.094", "O -1.463 -2.111 1.371", "O 1.762 -1.215 2.017", "O -1.140 4.986 -0.449", "S -0.783 3.609 -0.712", "O -1.435 3.054 -1.915", "O -0.957 2.712 0.437", "O 0.767 3.643 -1.027", "O -0.829 -2.140 -1.083", "O -0.884 0.867 3.050", "O 2.109 -1.467 -0.476", "H 1.900 1.327 -2.564", "H 1.570 -0.908 -3.662", "H -1.411 1.471 -2.108", "H -0.983 -1.892 4.557", "H -1.612 -2.940 1.855", "H 2.137 -1.862 2.638", "H -0.422 1.076 0.490", "H -2.174 0.089 -1.863", "H -0.488 -2.997 -1.392", "H -1.119 -2.242 -0.097", "H 1.090 2.700 -1.280", "H -0.992 0.814 4.015", "H 2.059 -1.449 0.556", "H 2.240 -2.390 -0.756"], "saddle 1": ["O 3.854 -0.248 -0.373", "Sn 1.951 0.261 -0.709", "O 1.414 -1.649 -1.574", "O 2.132 2.025 0.487", "O -0.154 0.660 -0.722", "Sn -1.589 1.313 0.637", "O -2.446 0.573 2.266", "O -2.495 2.873 -0.184", "O -0.090 2.320 1.597", "O -0.176 -3.174 -0.295", "S -1.314 -2.752 0.571", "O -2.479 -2.374 -0.280", "O -1.675 -3.822 1.497", "O -0.889 -1.517 1.331", "O 2.194 1.129 -2.494", "O -2.963 0.109 -0.553", "O 1.496 -0.651 1.180", "H 4.298 -0.490 -1.202", "H 0.738 -2.232 -1.062", "H 1.240 2.227 0.997", "H -2.139 -0.354 2.324", "H -2.060 3.700 0.084", "H -0.066 2.108 2.545", "H 1.120 -1.606 -2.501", "H 2.374 2.821 -0.019", "H -0.562 0.204 -1.479", "H 1.360 1.494 -2.831", "H -2.995 0.331 -1.500", "H -2.790 -0.902 -0.480", "H 2.150 -1.308 1.474", "H 0.560 -1.067 1.268"], "intermediate 1": ["O -0.874 -0.075 -3.958", "Sn -0.696 0.353 -2.016", "O -1.832 2.004 -2.054", "O -2.337 -0.934 -1.332", "O -0.282 0.557 0.018", "Sn 1.335 0.028 1.291", "O 2.342 1.355 0.118", "O 2.737 -0.123 2.716", "O 1.822 -1.583 0.115", "O -2.006 -1.893 1.105", "S -1.590 -1.125 2.297", "O -0.047 -1.171 2.375", "O -2.097 -1.703 3.529", "O -1.954 0.307 2.136", "O 1.211 1.376 -2.187", "O 0.415 1.708 2.471", "O 0.373 -1.501 -1.912", "H -1.350 0.632 -4.423", "H -1.847 2.439 -1.186", "H -3.211 -0.506 -1.362", "H 3.302 1.217 0.143", "H 2.471 -0.760 3.399", "H 1.698 -2.422 0.586", "H -1.101 0.687 0.548", "H -2.224 -1.291 -0.394", "H 1.752 1.385 -1.307", "H 1.798 1.054 -2.892", "H -0.532 1.485 2.636", "H 0.831 1.815 3.345", "H 1.019 -1.601 -1.085", "H 0.875 -1.711 -2.718"], "saddle 2": ["O -1.529 -0.130 -3.716", "Sn -1.136 0.008 -1.751", "O -1.950 1.823 -1.518", "O -3.091 -0.858 -1.094", "O -0.685 -0.091 0.420", "Sn 1.365 -0.814 1.478", "O 2.196 0.492 0.159", "O 3.020 -1.418 2.427", "O 1.439 -2.288 -0.086", "O -0.812 2.033 1.559", "S 0.435 2.220 2.418", "O 0.864 0.801 2.802", "O 0.092 2.948 3.619", "O 1.494 2.829 1.618", "O 0.879 0.728 -1.968", "O 0.067 -2.036 2.379", "O -0.474 -1.911 -1.675", "H -1.920 0.691 -4.053", "H -1.664 2.272 -0.706", "H -3.321 -1.715 -1.495", "H 2.219 1.391 0.550", "H 3.791 -0.901 2.144", "H 0.680 -2.179 -0.792", "H -0.808 0.970 0.961", "H -3.864 -0.277 -1.211", "H 0.939 1.651 -2.271", "H 1.461 0.650 -1.101", "H -0.277 -1.625 3.189", "H -1.335 -0.682 0.847", "H -0.357 -2.285 -2.563", "H 2.282 -2.299 -0.570"], "intermediate 2": ["O -1.511 -0.172 -3.780", "Sn -1.177 -0.002 -1.813", "O -1.995 1.805 -1.569", "O -3.140 -0.855 -1.176", "O -0.775 -0.081 0.414", "Sn 1.433 -0.802 1.535", "O 2.157 0.521 0.180", "O 3.106 -1.414 2.435", "O 1.463 -2.242 -0.072", "O -0.727 2.144 1.618", "S 0.493 2.228 2.472", "O 0.860 0.767 2.837", "O 0.231 2.927 3.718", "O 1.619 2.789 1.711", "O 0.838 0.722 -1.945", "O 0.119 -2.044 2.374", "O -0.503 -1.901 -1.629", "H -1.892 0.643 -4.145", "H -1.685 2.260 -0.769", "H -3.374 -1.715 -1.570", "H 2.171 1.420 0.581", "H 3.868 -0.879 2.158", "H 0.681 -2.135 -0.746", "H -0.859 0.841 0.873", "H -3.910 -0.271 -1.301", "H 0.909 1.642 -2.254", "H 1.405 0.648 -1.066", "H -0.277 -1.629 3.158", "H -1.417 -0.666 0.859", "H -0.396 -2.327 -2.495", "H 2.284 -2.224 -0.593"], "saddle 3": ["O -1.476 -0.257 -3.767", "Sn -1.238 -0.001 -1.790", "O -2.041 1.831 -1.704", "O -3.241 -0.848 -1.264", "O -0.937 0.064 0.355", "Sn 1.586 -0.794 1.524", "O 2.212 0.549 0.164", "O 3.128 -1.595 2.472", "O 1.572 -2.188 -0.129", "O -0.732 2.091 1.919", "S 0.600 2.196 2.567", "O 1.064 0.745 2.875", "O 0.526 2.889 3.843", "O 1.587 2.778 1.644", "O 0.795 0.725 -1.950", "O -0.048 -1.827 2.048", "O -0.528 -1.881 -1.513", "H -1.888 0.521 -4.174", "H -1.938 2.235 -0.827", "H -3.400 -1.758 -1.570", "H 2.164 1.449 0.567", "H 3.820 -0.933 2.638", "H 0.730 -2.085 -0.730", "H -0.964 0.906 0.922", "H -4.002 -0.319 -1.565", "H 0.867 1.643 -2.263", "H 1.373 0.653 -1.098", "H -0.329 -1.579 2.945", "H -1.110 -0.722 0.922", "H -0.497 -2.378 -2.346", "H 2.343 -2.108 -0.717"], "the products' complex": ["O -2.468 2.184 -2.609", "Sn -1.651 0.348 -2.438", "O -2.593 -0.407 -4.022", "O -0.598 -1.579 -2.288", "O -2.290 -0.094 -0.578", "Sn 1.441 -0.595 1.081", "O 1.393 1.140 -0.147", "O 3.421 -0.840 1.125", "O 1.133 -1.874 -0.446", "O 0.997 2.584 4.174", "S 0.519 1.928 2.970", "O 1.487 0.737 2.698", "O 0.575 2.794 1.775", "O -0.827 1.339 3.132", "O 1.273 -2.184 2.615", "O -0.673 -0.601 1.337", "O 0.238 1.048 -2.432", "H -3.356 2.140 -3.001", "H -2.332 -1.325 -4.203", "H -1.183 -2.353 -2.228", "H 1.053 1.916 0.379", "H 3.839 -0.221 1.745", "H 0.908 1.097 -1.049", "H -2.892 0.592 -0.245", "H 0.095 -1.674 -1.535", "H 0.451 -2.706 2.604", "H 2.009 -2.822 2.623", "H -0.931 0.059 2.044", "H -1.275 -0.408 0.527", "H 0.269 1.957 -2.774", "H 1.970 -2.179 -0.833"]}, "run_times": ["search by a learned potential (OrbMol-v2) plus a model of solvation (31 atoms): 673 s on 32 vCPUs (AMD EPYC).", "convergence of saddles, with the descents to their ends, by B3LYP-D4 in C-PCM water, in PySCF, 8 runs (31 atoms): 398 to 2,065 s each on 16 vCPUs (AMD EPYC, Intel Xeon).", "relaxation of the lowest candidates by B3LYP-D4 in C-PCM water, in PySCF, 7 runs (31 atoms): 133 to 1,430 s each on 16 vCPUs (AMD EPYC, Intel Xeon).", "search by a learned potential (OrbMol-v2) plus a model of solvation, 7 runs (13 to 31 atoms): 99 to 3,220 s each on 16 vCPUs (AMD EPYC, Intel Xeon).", "vibrations by B3LYP-D4 in C-PCM water, in PySCF, 8 runs (31 atoms): 1,264 to 1,951 s each on 32 vCPUs (AMD EPYC, Intel Xeon).", "def2-TZVPD single points in PySCF, in four functionals in SMD water, and in ωB97M-V also in C-PCM and a vacuum, 12 runs (31 atoms): 1,268 to 1,977 s each on 8 vCPUs (AMD EPYC, Intel Xeon).", "relaxation of the lowest candidates by B3LYP-D4 in C-PCM water, in PySCF, 2 runs (13 to 15 atoms): 239 to 288 s each on 8 vCPUs (AMD EPYC).", "vibrations by B3LYP-D4 in C-PCM water, in PySCF, 4 runs (13 to 16 atoms): 157 to 254 s each on 16 vCPUs (AMD EPYC, Intel Xeon).", "relaxation of the lowest candidates by B3LYP-D4 in C-PCM water, in PySCF, 4 runs (7 to 16 atoms): 51 to 240 s each on 4 vCPUs (AMD EPYC).", "def2-TZVPD single points in PySCF, in four functionals in SMD water, and in ωB97M-V also in C-PCM and a vacuum, 6 runs (7 to 16 atoms): 83 to 378 s each on 4 vCPUs (AMD EPYC, Intel Xeon).", "search by a learned potential (OrbMol-v2) plus a model of solvation, 2 runs (7 to 9 atoms): 141 to 143 s each on 4 vCPUs (AMD EPYC).", "vibrations by B3LYP-D4 in C-PCM water, in PySCF, 2 runs (7 to 9 atoms): 86 to 149 s each on 4 vCPUs (AMD EPYC, Intel Xeon)."]}